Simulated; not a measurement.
{"material": "amorphous SiO₂/largely crystalline HfO₂ with an oxide layer of 50% Pb and 50% Ti", "family": "dipole layers between amorphous silica and largely crystalline hafnia", "design": {"dopant": "Ti", "codopant": "Pb", "share": 50}, "added_cations_1e14_per_cm2": {"Pb": 3.63, "Ti": 3.63}, "method": "Learned potentials made this structure. NEP89 quenched the two films, and PET-MAD relaxed them, and then, with every mass set to 25 u, melted the middle of the stack at 5000 K, held it at 3200 K for 4.5 ps, cooled it to 1400 K in 9 ps and then to 100 K, and relaxed it. r²SCAN at 500 eV (PAW, Γ point, dipole correction) then relaxed it for up to 12 steps, towards 0.12 eV/Å. Atoms tagged 0 stayed where the potentials put them, and those tagged 2 moved as one body. The undoped stacks' and crystalline oxides' values were calculated beforehand in the DFT code, with the same PAW files. A threshold shift is the vacuum step of a blank, which is the same stack with a layer of HfO₂, less this stack's.", "check_against_measurements": "This method missed its check: for six elements, differences between mean shifts were 0.32 V off, where 0.25 was allowed and predicting no change gives 0.44. That supports a large change's direction, and not its size. The other quantities are unchecked. No measured shift was compared for Pb. Measured with Ti alone, in other stacks: about +0.25 V for 1 nm of its oxide (Maeng et al., Applied Physics Letters 96, 082905, 2010).", "limits": "There is no silicon channel, gate metal or fixed charge, and the layer was put at the interface by hand. The potentials have no explicit long-range electrostatics. PET-MAD's energies favour large dipoles more than r²SCAN's do, so it probably exaggerates differences between layers. The slab's free faces can set its gap. The melt's height is fixed by an assumed volume for each oxide, which the added thickness mostly repeats.", "note": "This is one small glass. Its step scatters from glass to glass by 0.6 to 1.2 V, depending on the layer, so only the mean of many is a prediction. A state's shares are as the DFT code divides it among the atoms, and another division would give other shares.", "zero_of_the_shifts": "The blank only adds HfO₂ to HfO₂, which should shift nothing, yet its vacuum step lies 0.26 ± 0.05 V from that of the stack with no layer, for an unknown cause. So the zero of these shifts is unsure by about that much, and those from the blank were mostly more negative than the measured ones.", "threshold_shift_of_all_cells_V": {"mean": -0.456, "standard_error": 0.061, "cells": 127, "mean_from_the_stack_with_no_layer": -0.196}, "r2SCAN": {"vacuum_step_hafnia_less_silica_eV": -0.546, "slab_gap_eV": 3.765, "highest_filled_state_shares": {"Si": 0.0, "O": 0.94, "Hf": 0.03, "Ti": 0.0, "Pb": 0.02}, "lowest_empty_state_shares": {"Si": 0.01, "O": 0.23, "Hf": 0.0, "Ti": 0.63, "Pb": 0.13}, "threshold_shift_V": -0.934, "largest_force_left_eV_per_angstrom": 0.115, "dopants": {"Pb": {"effective_coordination_number": 3.03, "oxygen_bond_angstrom": 2.333, "share_of_its_oxygens_on_Si": 0.55, "share_of_its_oxygens_on_Hf": 0.27}, "Ti": {"effective_coordination_number": 4.18, "oxygen_bond_angstrom": 1.838, "share_of_its_oxygens_on_Si": 0.46, "share_of_its_oxygens_on_Hf": 0.15}}, "Si_O_Si_bridges": 41, "oxygens_on_one_Si": 14, "O_O_bonds": 0}, "structure_from_the_learned_potentials": {"cell_angstrom": [10.5, 10.5, 29.0], "elements": "Si O Si O O O O O O Si O O Si O O O Si O O O Si O O O Si O O O O O Si O Si Si Si Si Si Si O O O O O Si Si O O O Si O O Si O Si Si O O Si O Si O O O O Si O O O O O Si O O Hf O O O O O O O O Hf Hf O Hf O O Hf O O O O O O O O O Hf Hf Hf Hf Hf Hf Hf O Hf O O O O O Hf Hf Hf Hf O O O Hf O O O Hf O O O Hf O O O O O Hf Hf O O O O Hf O Hf O O O O Ti Pb O O O O Ti O O Ti Pb O Pb O Pb O O Ti", "tags": "00101001100001000111111100000101000011100011011011010110011001000110111021122122111211212121211222121211122111121121221122221122221212211212122111111111111111111111", "positions_angstrom": [[4.132, 8.754, 5.738], [2.688, 8.373, 5.036], [9.698, 10.277, 16.811], [7.721, 10.191, 6.099], [7.354, 8.198, 12.146], [3.812, 10.216, 6.346], [1.936, 1.716, 5.857], [3.095, 0.209, 10.536], [3.016, 2.945, 13.021], [5.612, 3.394, 6.45], [0.353, 2.418, 7.946], [10.269, 0.332, 6.452], [8.254, 7.881, 8.274], [9.445, 2.625, 10.133], [8.756, 3.938, 7.709], [3.432, 5.638, 8.156], [9.342, 2.672, 8.54], [4.727, 2.143, 10.042], [1.606, 8.651, 11.591], [7.028, 3.179, 10.278], [4.276, 6.005, 10.882], [5.171, 4.919, 10.084], [8.41, 3.055, 12.493], [1.251, 6.661, 9.799], [0.407, 1.832, 6.408], [3.043, 1.366, 8.126], [9.001, 9.326, 8.256], [4.945, 4.82, 6.027], [0.233, 7.231, 5.358], [0.139, 8.999, 16.908], [9.237, 6.753, 5.796], [3.693, 7.252, 9.929], [8.638, 3.799, 6.082], [2.546, 6.866, 8.781], [3.883, 5.871, 6.601], [1.753, 7.31, 5.884], [0.799, 7.318, 11.243], [7.041, 10.154, 15.716], [2.267, 2.756, 10.365], [9.83, 2.774, 5.581], [2.514, 5.866, 5.706], [5.71, 3.415, 8.054], [0.892, 6.414, 12.605], [0.49, 5.007, 13.319], [7.04, 8.724, 5.88], [4.187, 4.427, 15.242], [8.617, 10.391, 18.104], [8.46, 1.379, 8.062], [5.613, 3.462, 9.636], [7.681, 0.809, 11.261], [4.424, 7.41, 6.626], [8.179, 7.156, 11.223], [5.634, 8.903, 5.076], [8.136, 4.595, 12.952], [8.14, 2.349, 11.079], [9.16, 6.843, 7.419], [8.917, 5.226, 5.368], [3.189, 1.583, 9.742], [7.716, 7.326, 9.67], [3.354, 1.25, 6.558], [6.888, 8.104, 7.402], [9.717, 7.692, 11.169], [7.098, 3.296, 5.785], [4.581, 2.198, 6.046], [8.854, 0.055, 7.212], [3.052, 5.084, 11.444], [8.704, 10.097, 15.533], [1.863, 7.658, 7.503], [8.077, 5.613, 11.669], [5.195, 6.688, 11.984], [2.324, 3.646, 11.721], [8.114, 7.74, 5.133], [9.21, 1.582, 23.909], [7.027, 1.645, 18.27], [8.133, 5.036, 20.288], [6.401, 1.58, 23.96], [9.211, 5.084, 23.907], [8.124, 8.675, 20.28], [1.471, 3.331, 22.148], [3.966, 8.581, 23.911], [5.638, 6.813, 18.321], [0.406, 6.717, 18.225], [1.692, 8.407, 18.182], [0.005, 10.329, 23.536], [6.556, 9.831, 14.197], [4.13, 3.439, 19.847], [3.961, 1.587, 23.905], [8.19, 3.368, 18.291], [7.839, 1.582, 22.437], [5.722, 0.233, 18.908], [4.002, 6.83, 21.951], [0.07, 1.109, 16.79], [9.217, 8.583, 23.91], [9.45, 5.047, 13.793], [2.831, 5.092, 20.345], [3.958, 5.085, 23.911], [6.4, 5.08, 23.961], [3.996, 3.338, 21.951], [6.84, 5.073, 18.621], [5.255, 6.831, 23.536], [6.764, 8.455, 18.632], [2.59, 5.082, 22.435], [9.522, 3.349, 19.762], [9.546, 6.903, 19.781], [4.233, 6.826, 19.802], [6.721, 3.332, 22.147], [0.008, 6.831, 23.532], [6.75, 1.13, 16.343], [8.119, 1.55, 20.228], [2.697, 8.689, 16.372], [0.364, 3.56, 18.154], [9.247, 3.33, 21.953], [1.543, 5.12, 18.732], [1.541, 1.865, 17.915], [7.838, 5.082, 22.436], [3.993, 10.254, 19.818], [9.25, 10.33, 21.952], [1.152, 5.082, 23.958], [8.1, 6.844, 18.434], [9.552, 10.393, 19.952], [1.151, 1.58, 23.964], [6.408, 8.583, 23.962], [6.725, 10.33, 22.144], [5.251, 3.332, 23.534], [2.499, 2.111, 16.012], [2.789, 8.549, 20.173], [6.726, 6.833, 22.15], [5.258, 10.33, 23.535], [1.474, 10.332, 22.148], [4.001, 10.328, 21.953], [0.158, 8.758, 19.692], [9.251, 6.833, 21.95], [2.856, 3.491, 18.316], [2.594, 8.583, 22.436], [2.587, 1.582, 22.437], [3.251, 1.613, 20.322], [5.352, 5.099, 20.081], [1.477, 6.833, 22.142], [2.541, 10.497, 18.321], [0.001, 3.33, 23.536], [0.246, 1.491, 19.649], [7.843, 8.582, 22.438], [1.158, 8.58, 23.959], [5.286, 8.569, 20.043], [0.778, 3.917, 12.148], [6.526, 9.049, 16.757], [3.039, 9.666, 12.232], [5.863, 10.207, 10.222], [1.409, 4.695, 14.613], [5.798, 7.093, 14.696], [6.665, 4.958, 16.617], [0.133, 5.104, 20.177], [5.409, 8.067, 13.219], [2.377, 10.454, 13.683], [2.89, 6.697, 18.293], [5.817, 5.319, 15.15], [3.76, 0.025, 15.639], [5.684, 3.056, 18.658], [8.552, 9.96, 12.968], [4.955, 9.681, 12.074], [1.422, 8.317, 14.664], [6.792, 4.6, 13.786], [3.601, 8.232, 13.495], [2.786, 3.459, 14.795]]}, "structure_after_r2SCAN": {"cell_angstrom": [10.5, 10.5, 29.0], "elements": "Si O Si O O O O O O Si O O Si O O O Si O O O Si O O O Si O O O O O Si O Si Si Si Si Si Si O O O O O Si Si O O O Si O O Si O Si Si O O Si O Si O O O O Si O O O O O Si O O Hf O O O O O O O O Hf Hf O Hf O O Hf O O O O O O O O O Hf Hf Hf Hf Hf Hf Hf O Hf O O O O O Hf Hf Hf Hf O O O Hf O O O Hf O O O Hf O O O O O Hf Hf O O O O Hf O Hf O O O O Ti Pb O O O O Ti O O Ti Pb O Pb O Pb O O Ti", "tags": "00101001100001000111111100000101000011100011011011010110011001000110111021122122111211212121211222121211122111121121221122221122221212211212122111111111111111111111", "positions_angstrom": [[4.132, 8.754, 5.738], [2.688, 8.373, 5.036], [10.385, 11.236, 16.791], [7.721, 10.191, 6.099], [7.396, 8.49, 12.038], [3.812, 10.216, 6.346], [1.936, 1.716, 5.857], [3.273, 0.22, 10.51], [3.402, 3.272, 13.041], [5.612, 3.394, 6.45], [0.353, 2.418, 7.946], [10.269, 0.332, 6.452], [8.254, 7.881, 8.274], [9.506, 2.736, 10.125], [8.756, 3.938, 7.709], [3.432, 5.638, 8.156], [9.342, 2.672, 8.54], [4.823, 2.178, 10.038], [1.651, 8.841, 11.53], [7.091, 3.282, 10.298], [4.353, 6.084, 10.767], [5.236, 4.983, 9.994], [8.511, 3.297, 12.504], [1.281, 6.748, 9.821], [0.407, 1.832, 6.408], [3.043, 1.366, 8.126], [9.001, 9.326, 8.256], [4.945, 4.82, 6.027], [0.233, 7.231, 5.358], [0.82, 9.945, 16.891], [9.237, 6.753, 5.796], [3.752, 7.326, 9.84], [8.638, 3.799, 6.082], [2.546, 6.866, 8.781], [3.883, 5.871, 6.601], [1.753, 7.31, 5.884], [0.844, 7.499, 11.225], [7.722, 11.209, 15.72], [2.398, 2.763, 10.462], [9.83, 2.774, 5.581], [2.514, 5.866, 5.706], [5.71, 3.415, 8.054], [0.933, 6.585, 12.558], [0.708, 5.197, 13.354], [7.04, 8.724, 5.88], [4.502, 5.195, 15.234], [9.321, 11.312, 18.105], [8.46, 1.379, 8.062], [5.677, 3.508, 9.63], [7.859, 0.983, 11.342], [4.424, 7.41, 6.626], [8.264, 7.372, 11.233], [5.634, 8.903, 5.076], [8.346, 4.816, 13.056], [8.238, 2.534, 11.128], [9.16, 6.843, 7.419], [8.917, 5.226, 5.368], [3.292, 1.608, 9.743], [7.751, 7.344, 9.685], [3.354, 1.25, 6.558], [6.888, 8.104, 7.402], [9.78, 7.925, 11.1], [7.098, 3.296, 5.785], [4.581, 2.198, 6.046], [8.854, 0.055, 7.212], [3.107, 5.217, 11.328], [9.388, 11.092, 15.514], [1.863, 7.658, 7.503], [8.261, 5.874, 11.813], [5.333, 6.721, 11.852], [2.512, 3.755, 11.755], [8.114, 7.74, 5.133], [9.993, 2.544, 23.898], [7.771, 2.611, 18.299], [8.891, 6.017, 20.276], [7.184, 2.542, 23.949], [9.994, 6.046, 23.896], [8.875, 9.62, 20.266], [2.254, 4.293, 22.137], [4.749, 9.543, 23.9], [6.375, 7.809, 18.313], [1.123, 7.639, 18.176], [2.419, 9.335, 18.197], [0.788, 11.291, 23.525], [7.154, 10.945, 14.236], [4.848, 4.388, 19.833], [4.744, 2.549, 23.894], [8.918, 4.357, 18.29], [8.621, 2.544, 22.426], [6.506, 1.152, 18.934], [4.785, 7.792, 21.94], [0.768, 2.057, 16.871], [10.0, 9.545, 23.899], [9.692, 5.144, 13.891], [3.574, 6.037, 20.323], [4.741, 6.046, 23.9], [7.183, 6.042, 23.95], [4.779, 4.3, 21.94], [7.557, 6.058, 18.619], [6.038, 7.793, 23.525], [7.492, 9.461, 18.618], [3.372, 6.044, 22.424], [10.26, 4.304, 19.75], [10.265, 7.838, 19.751], [4.981, 7.789, 19.798], [7.504, 4.294, 22.136], [0.791, 7.793, 23.521], [7.461, 2.166, 16.381], [8.896, 2.513, 20.216], [3.261, 9.378, 16.276], [1.112, 4.466, 18.185], [10.03, 4.292, 21.942], [2.277, 6.052, 18.717], [2.294, 2.749, 17.981], [8.621, 6.044, 22.425], [4.75, 11.197, 19.807], [10.033, 11.292, 21.941], [1.934, 6.044, 23.947], [8.828, 7.8, 18.39], [10.288, 11.326, 19.941], [1.934, 2.542, 23.953], [7.19, 9.545, 23.951], [7.507, 11.292, 22.133], [6.033, 4.294, 23.523], [3.181, 2.757, 16.018], [3.542, 9.503, 20.174], [7.509, 7.795, 22.139], [6.041, 11.292, 23.524], [2.257, 11.294, 22.137], [4.784, 11.29, 21.942], [0.898, 9.692, 19.668], [10.034, 7.795, 21.939], [3.595, 4.413, 18.269], [3.376, 9.544, 22.426], [3.37, 2.544, 22.426], [3.954, 2.557, 20.27], [6.089, 6.059, 20.052], [2.26, 7.795, 22.131], [3.307, 11.348, 18.275], [0.784, 4.292, 23.526], [1.011, 2.396, 19.667], [8.625, 9.544, 22.427], [1.94, 9.542, 23.948], [6.032, 9.528, 20.052], [0.994, 4.003, 12.279], [7.217, 10.056, 16.733], [3.12, 9.768, 12.212], [6.129, 10.299, 10.358], [1.735, 5.068, 14.594], [6.14, 7.641, 14.566], [7.105, 5.76, 16.675], [0.879, 6.064, 20.157], [5.427, 8.141, 12.999], [2.562, 10.643, 13.642], [3.618, 7.647, 18.311], [6.193, 5.912, 15.212], [4.271, 0.612, 15.361], [6.419, 3.958, 18.74], [8.811, 10.214, 13.024], [5.1, 9.879, 12.227], [1.716, 8.694, 14.907], [7.039, 4.916, 13.941], [3.631, 8.228, 13.3], [3.25, 4.027, 14.751]]}, "run_times": ["melt and quench of 2 cells with the learned potential PET-MAD, 64 runs (164 atoms): 3,334 to 6,077 s each on 4 vCPUs (AMD EPYC).", "r²SCAN relaxation, 127 runs (164 atoms): 115 to 1,108 s each on 16 vCPUs (AMD EPYC, Intel Xeon).", "HSE06 single point, 4 runs (164 atoms): 477 to 693 s each on 16 vCPUs (AMD EPYC)."]}